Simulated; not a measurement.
{"formula": "K5In3F14", "space_group": "P4/mnc", "property": "refractive index and optical absorption", "method": {"name": "r²SCAN by independent particles, moved to HSE06's gap, without excitons, local fields, phonons or spin–orbit coupling", "program": "dft", "known_error": "In our tests on 54 crystals with direct gaps over 1.2 eV, it missed the refractive index measured below the gap by 3% on average, while Abbe numbers were about a quarter too high, and absorption near the edge was often only half the measured."}, "notes": ["The onsets rest on HSE06's gap, which is too narrow in such halides, and leave out excitons, which lower a real edge and so take back part of that error. In our tests on five, that gap lay from 1.5 eV under the measured edge of absorption to 0.3 above it.", "The remaining notes are on the crystal's structure and ground state.", "The gap of a halide in r²SCAN is typically 25 to 35% too narrow, by our tests."], "values": {"refractive_index_at_long_wavelengths": 1.42, "electronic_permittivity": 2.02, "refractive_index_at_589_nm": 1.43, "birefringence_at_long_wavelengths": 0.002, "birefringence_at_589_nm": 0.003, "abbe_number": 86, "onset_of_direct_absorption_at_1_per_μm_eV": 7.43, "onset_above_band_gap_eV": 0.39, "onset_of_direct_absorption_at_10_per_μm_eV": 7.99, "direct_absorption_at_589_nm_per_μm": 0, "efficiency_of_an_ideal_solar_cell_0.5_μm_thick_by_direct_absorption_percent": 0.0}, "structure": {"cell": {"a": 7.885, "c": 11.924}, "sites": [["K", "2a", 0, 0, 0], ["K", "8g", 0.2133, 0.7133, 0.25], ["In", "2b", 0, 0, 0.5], ["In", "4c", 0, 0.5, 0], ["F", "4e", 0, 0, 0.3273], ["F", "8h", 0.2526, 0.5945, 0], ["F", "16i", 0.0489, 0.3185, 0.1198]], "relaxed_in": "r²SCAN", "starting_structure": "a measured one from the Crystallography Open Database"}, "ground_state": {"method": "r²SCAN", "program": "dft", "energy_above_hull_meV_per_atom": 3, "magnetic_order": "none"}, "notes_on_the_results": {"notes": ["Every transition is moved up by 1.33 eV, which makes the least direct gap 7.03 eV, as in HSE06. That is also its band gap.", "The transition across r²SCAN's least direct gap, at Γ, is forbidden or nearly so: its Kane energy 2|p|²/m is under 0.01 eV. The first transition at that point whose mean Kane energy is 1 eV or more lies 0.44 eV higher.", "Direct absorption that is under 1 per μm, but can still matter in a thick piece, begins at the least direct gap of 7.03 eV.", "Some polarisation reaches 1 per μm at 7.37 eV, and at 7.47 eV all of them do, a spread of 0.10 eV. By axis, it is first reached at 7.47 eV across c and 7.37 eV along c.", "Up to 14 eV, the mean ε₂, smoothed by 0.1 eV, has 5 peaks, of which the lowest in energy and the most prominent are 0.77 at 8.5 eV, 1.1 at 9.2 eV, 0.90 at 10.3 eV and 1.3 at 13.6 eV."]}, "run_times": {"this_property": ["HSE06 single point with band energies (44 atoms, 8 k-points, bands at 3 k-points): 47 s on 16 vCPUs (AMD EPYC).", "r²SCAN single point with independent-particle optics (44 atoms, 36 k-points, 18-point k-mesh for the optics, 342 bands, k·p interpolation between the k-points): 46 s on 16 vCPUs (AMD EPYC).", "r²SCAN single point with independent-particle optics (44 atoms, 36 k-points, 1 k-point for the optics, 99 empty bands): 16 s on 16 vCPUs (AMD EPYC).", "Together these used 29 vCPU-minutes."]}}